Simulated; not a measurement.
{"formula": "Ag6Zn3Al2", "space_group": "R-3m", "property": "orbital make-up of the electronic states", "method": {"name": "r²SCAN, with Löwdin's projections of the states", "program": "our DFT code", "known_error": "In our tests on 61 crystals, our DFT code and VASP agreed within 0.05 eV on a centre and 1 point on a share nine times in ten, but another choice of orbitals often changes a share by 10 to 60% of itself, and typically moves a centre by 0.1 eV, or by 0.3 for an early metal's d and 0.7 for a metal's p."}, "notes": ["Our DFT code projects the states on free atoms' orbitals, made orthogonal by Löwdin's method, and our own script averages over energy, so counts and shares are approximate.", "A shell's centre is the mean energy of the middle 80% of its filled states, over all its element's atoms, and its marks are the means around their 10% and 90% points. Its count includes its share of the bonds, so a formally empty shell has one too.", "In our tests against measurement (in arXiv:1505.05245 and arXiv:2007.11150), r²SCAN put the d states of Zn and Cd 1.6 to 3.2 eV too high.", "Energies are from the Fermi level, and states are counted down to −12 eV, or −17 for Zn 3d and Al 3p. A shell may have gaps between its marks, so its centre is a mean and needn't be a level. Weight in a distant band can pull a mark far out, and the centre too.", "Densities of states are of both spins, and are converged to about 5%, except beside narrow peaks and in dips. Those at the Fermi level are averaged over about 0.1 eV, so beside a steep edge they take in its tail."], "caution": "Some of these results are doubtful; see the notes after them.", "values": {"filled_shells": {"Ag 4d": {"electrons_per_atom": 9.8, "centre_eV": -5.35, "lower_mark_eV": -6.7, "upper_mark_eV": -4.0}, "Zn 3d": {"electrons_per_atom": 10.0, "centre_eV": -7.78, "lower_mark_eV": -8.1, "upper_mark_eV": -7.1}, "Al 3p": {"electrons_per_atom": 2.4, "centre_eV": -4.08, "lower_mark_eV": -8.1, "upper_mark_eV": -0.6}}, "states_at_the_fermi_level_per_eV_per_atom": 0.3, "mean_states_per_eV_per_atom_in_ranges_from_the_fermi_level": {"−1.5 to 0 eV": 0.27, "−0.3 to 0 eV": 0.29, "0 to 0.3 eV": 0.27, "0 to 1.5 eV": 0.27}, "shares_at_the_fermi_level_percent": {"Al 3p": 25, "Ag 4d": 9, "the rest": 66}, "states_at_the_fermi_level_per_eV_per_atom_of_its_element": {"Ag 4d": 0.048, "Zn 3d": 0.005, "Al 3p": 0.41}}, "structure": {"cell": {"a": 2.88, "c": 73.993}, "sites": [["Ag", "6c", 0, 0, 0.09], ["Ag", "6c", 0, 0, 0.183], ["Ag", "6c", 0, 0, 0.3633], ["Zn", "3a", 0, 0, 0], ["Zn", "6c", 0, 0, 0.2735], ["Al", "6c", 0, 0, 0.4537]], "relaxed_in": "r²SCAN", "starting_structure": "a calculated one from the Alexandria database"}, "ground_state": {"method": "r²SCAN", "program": "our DFT code", "energy_above_hull_meV_per_atom": 39, "magnetic_order": "none"}, "notes_on_the_results": {"notes": ["Within 1.5 eV of the Fermi level the density of states, per eV and atom and averaged over about 0.1 eV, is highest (0.30) at the Fermi level. Within 1.5 eV of the Fermi level it is lowest (0.24) at +0.40 eV.", "The rest of the states lies in shells that aren't named, such as most elements' outer s, or in no orbital, as between the atoms. At the Fermi level it is so large that the named shells are a poor description. Most metals' empty p shells aren't projected on, so their neighbours' counts and shares take in part of that weight."]}, "run_times": {"this_property": ["Our DFT code, r²SCAN single point with density of states (11 atoms, 14×14×14 k-mesh, 26×26×26 k-mesh for the density of states): 1.8 min on 16 vCPUs (AMD EPYC)."]}}